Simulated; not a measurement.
{"material": "P6₃/mmc PdTe(10-10) on Fm-3m YSe(100)", "family": "joints between two conductors", "design": {"substrate": "YSe", "film": "PdTe", "fit": 1}, "method": "One abrupt interface between two stoichiometric slabs in vacuum, at 0 K, with the film strained to the substrate. Indices are on the axes of each space group's standard setting. Each crystal was relaxed beforehand in r²SCAN+rVV10 in VASP. The learned potential PET-MAD ranked its faces and endings, and with D3 chose the arrangement, and but for magnetic metals and some other magnets set the film's thinning and inner displacements and each slab's far face, which DFT holds as they are. r²SCAN+rVV10 in our DFT code (PAW, 480 eV, dipole correction) relaxed up to 6 Å on each side of the interface, and the same atoms of each slab alone, for up to three pairs of endings. The values are those of the pair with the highest work of separation less the cost of its two cuts, which is the potential's less what the bare slabs gain in DFT.", "check_against_measurements": {"summary": "The works were compared with published values for 30 pairs. The 6 pairs of solid elements, whose values rest on estimated surface energies, were 0.27 J/m² off (root mean square), but the 24 of a metal on a carbide, nitride or boride, mostly measured as liquid drops and then raised by 28% (the median by which the solid metals' calculated surface energies exceed their liquids' measured surface tensions), were 1.3 J/m² too high on average, and their differences hardly beat predicting none (1.15 against 1.26 J/m²). The work functions of 41 faces, nearly all of elements, were 0.31 eV off, and 0.11 eV too low on average. Works between other compounds, and the distance, are unchecked. About a fifth of the library was added after this comparison: most of its magnets, ordered alloys and semimetals, every crystal of over 24 atoms, and those with Pr, Nd or a noble gas.", "properties": {"work of separation": {"bar": "missed, with an error in a change of 1.18 J/m², against a bar of 0.45 and 1.44 for predicting no change", "least_change_taken_as_resolved": "1.45 J/m²"}, "contact potential": {"bar": "missed, with an error in a change of 0.41 eV, against a bar of 0.30 and 0.82 for predicting no change", "least_change_taken_as_resolved": "0.45 eV"}}}, "warnings": ["Nothing tests how far the two crystals would react in time, or whether this interface could be grown. Other faces, endings or oxygen contents can give very different values."], "caution": "Some of these results are doubtful; see the notes after them.", "substrate": {"formula": "YSe", "space_group": "Fm-3m", "lattice_lengths_A": [5.742, 5.742, 5.742], "face": "(100)", "cells_in_the_ending": 1, "outer_planes_before_relaxing": "YSe, YSe at 2.9 Å", "on_the_relaxed_bare_face": "each element's outermost atom lies at a depth of 0.0 Å for Se and 0.5 Å for Y", "bare_work_function_eV": 2.73}, "film": {"formula": "PdTe", "space_group": "P6_3/mmc", "lattice_lengths_A": [4.17, 4.17, 5.708], "face": "(10-10)", "cells_in_the_ending": 1, "outer_planes_before_relaxing": "Te, Pd₂ at 1.2 Å, Te at 2.4 Å", "on_the_relaxed_bare_face": "each element's outermost atom lies at a depth of 0.0 Å for Te and 1.1 Å for Pd", "note": "The lattice lengths are the unstrained crystal's, and the bare levels the strained film's.", "bare_work_function_eV": 5.0}, "fit": "4 cells of PdTe(10-10) on 6 of YSe(100), with [0001] along [001], in 98.9 Å² and 124 atoms; the film is strained by +3.3% and +0.6% in the plane and −2.7% along its normal", "values": {"work_of_separation_J_per_m2": 1.41, "shortest_distance_across_A": 2.85, "contact_potential_eV": 2.27}, "standard_errors": {}, "definitions": {"work_of_separation_J_per_m2": "The energy to part the interface into two relaxed slabs, with the film still strained.", "shortest_distance_across_A": "The shortest distance between an atom of the substrate and one of the film.", "contact_potential_eV": "The film's work function less the substrate's, on the bare faces that join."}, "search": ["the learned potential PET-MAD, with D3's dispersion, relaxed 32 placings, and has a work of separation of 1.41 J/m² for this one", "YSe ends, before relaxing and in one cell of its face, in YSe, YSe at 2.9 Å", "PdTe ends, before relaxing and in one cell of its face, in Te, Pd₂ at 1.2 Å, Te at 2.4 Å"], "other_endings": [], "bonding": "shortest distance across 2.85 Å (Pd–Y, the film's atom first); contacts within 1.17 times their covalent radii and 0.7 Å of both atoms' shortest: Pd–Y 8.1 per nm² at 2.85–3.49 Å, Te–Y 10.1 per nm² at 2.96–3.21 Å", "structure": {"cell_A": [[4.06, 4.06, 0.0], [-12.18, 12.18, 0.0], [0.0, 0.0, 40.32]], "symbols": "Y Se Y Se Y Se Y Se Y Se Y Se Y Se Y Se Y Se Y Se Y Se Y Se Y Se Y Se Y Se Y Se Y Se Y Se Y Se Y Se Y Se Y Se Y Se Y Se Y Se Y Se Y Se Y Se Y Se Y Se Te Pd Pd Te Te Pd Pd Te Te Pd Pd Te Te Pd Pd Te Te Pd Pd Te Te Pd Pd Te Te Pd Pd Te Te Pd Pd Te Te Pd Pd Te Te Pd Pd Te Te Pd Pd Te Te Pd Pd Te Te Pd Pd Te Te Pd Pd Te Te Pd Pd Te Te Pd Pd Te", "substrate_atoms": 60, "positions_from_the_learned_potential_A": [[-4.06, 12.18, 6.96], [-6.09, 10.15, 6.57], [-6.09, 10.14, 9.54], [-4.06, 12.18, 9.69], [-8.12, 8.12, 12.48], [-6.09, 10.15, 12.48], [-6.1, 10.14, 15.3], [-4.06, 12.17, 15.4], [-8.04, 8.18, 19.54], [-6.08, 10.15, 18.11], [-8.12, 12.18, 6.96], [-6.09, 14.21, 6.57], [-6.09, 14.2, 9.54], [-8.12, 12.18, 9.69], [-8.12, 12.18, 12.48], [-10.15, 10.15, 12.48], [-6.09, 14.21, 15.35], [-8.11, 12.17, 15.34], [-8.11, 12.17, 18.23], [-10.12, 10.12, 18.28], [-0.0, 8.12, 6.96], [-2.03, 6.09, 6.57], [-2.03, 6.08, 9.54], [-0.0, 8.12, 9.69], [-4.06, 4.06, 12.48], [-2.03, 6.09, 12.48], [-2.03, 6.1, 15.29], [-4.05, 4.06, 15.4], [-0.12, 8.15, 19.78], [-2.06, 6.18, 18.06], [-4.06, 8.12, 6.96], [-2.03, 10.15, 6.57], [-2.03, 10.14, 9.54], [-4.06, 8.12, 9.69], [-4.06, 8.12, 12.48], [-6.09, 6.09, 12.48], [-6.09, 6.09, 15.35], [-4.06, 8.13, 15.34], [-4.06, 8.12, 18.23], [-6.12, 6.12, 18.28], [-8.12, 16.24, 6.96], [-10.15, 14.21, 6.57], [-10.15, 14.2, 9.54], [-8.12, 16.23, 9.69], [0.0, 0.0, 12.48], [-10.15, 14.21, 12.48], [-10.13, 14.21, 15.28], [-12.17, 12.19, 15.39], [-8.09, 16.12, 19.8], [-10.05, 14.18, 18.05], [-0.0, 4.06, 6.96], [2.03, 6.09, 6.57], [2.03, 6.08, 9.54], [-0.0, 4.06, 9.69], [0.0, 4.06, 12.48], [-2.03, 2.03, 12.48], [2.03, 6.08, 15.42], [-0.0, 4.06, 15.5], [-0.01, 4.04, 18.72], [2.02, 6.07, 18.43], [2.02, 6.04, 33.75], [-0.51, 6.56, 32.61], [-2.57, 4.5, 32.61], [-3.06, 7.05, 31.67], [0.49, 7.57, 30.27], [0.99, 5.02, 29.21], [-1.02, 3.01, 29.21], [-1.53, 5.54, 28.06], [2.02, 6.05, 26.85], [-0.55, 6.58, 25.73], [-2.57, 4.55, 25.72], [-3.08, 7.08, 24.57], [0.48, 7.57, 23.34], [1.0, 5.04, 22.35], [-1.06, 2.96, 22.36], [-1.41, 5.38, 21.12], [-1.03, 9.08, 33.75], [-3.55, 9.6, 32.61], [-5.61, 7.55, 32.61], [-6.1, 10.1, 31.67], [-2.55, 10.61, 30.27], [-2.05, 8.07, 29.21], [-4.07, 6.05, 29.21], [-4.57, 8.59, 28.06], [-1.02, 9.1, 26.85], [-3.57, 9.61, 25.66], [-5.61, 7.57, 25.66], [-6.1, 10.12, 24.59], [-2.55, 10.59, 23.27], [-1.97, 8.02, 21.97], [-4.09, 5.94, 21.99], [-4.59, 8.57, 21.07], [-4.07, 12.13, 33.75], [-6.6, 12.65, 32.61], [-8.65, 10.59, 32.61], [-9.15, 13.14, 31.67], [-5.6, 13.66, 30.27], [-5.1, 11.11, 29.21], [-7.11, 9.1, 29.21], [-7.62, 11.63, 28.06], [-4.07, 12.14, 26.85], [-6.61, 12.65, 25.66], [-8.64, 10.6, 25.66], [-9.14, 13.13, 24.57], [-5.6, 13.66, 23.27], [-5.02, 11.19, 21.99], [-7.15, 9.08, 22.11], [-7.65, 11.64, 21.07], [-7.12, 15.17, 33.75], [2.54, 3.52, 32.61], [0.48, 1.46, 32.61], [-0.01, 4.01, 31.67], [3.54, 4.52, 30.27], [-8.14, 14.16, 29.21], [-10.16, 12.14, 29.21], [1.52, 2.5, 28.06], [-7.11, 15.19, 26.85], [2.54, 3.49, 25.73], [0.52, 1.46, 25.72], [-0.01, 4.02, 24.72], [3.53, 4.5, 23.34], [-8.21, 14.26, 21.98], [-10.27, 12.12, 22.0], [1.33, 2.61, 21.11]], "relaxed_positions_A": [[-4.06, 12.18, 6.96], [-6.09, 10.15, 6.57], [-6.09, 10.14, 9.54], [-4.06, 12.18, 9.69], [-8.12, 8.12, 12.48], [-6.09, 10.15, 12.48], [-6.06, 10.17, 15.36], [-4.04, 12.2, 15.37], [-8.11, 8.12, 19.55], [-6.05, 10.18, 18.14], [-8.12, 12.18, 6.96], [-6.09, 14.21, 6.57], [-6.09, 14.2, 9.54], [-8.12, 12.18, 9.69], [-8.12, 12.18, 12.48], [-10.15, 10.15, 12.48], [-6.06, 14.23, 15.44], [-8.09, 12.2, 15.34], [-8.07, 12.21, 18.23], [-10.0, 10.08, 18.3], [-0.0, 8.12, 6.96], [-2.03, 6.09, 6.57], [-2.03, 6.08, 9.54], [-0.0, 8.12, 9.69], [-4.06, 4.06, 12.48], [-2.03, 6.09, 12.48], [-1.98, 6.13, 15.36], [-4.01, 4.1, 15.37], [-0.08, 7.53, 20.19], [-1.83, 6.37, 18.08], [-4.06, 8.12, 6.96], [-2.03, 10.15, 6.57], [-2.03, 10.14, 9.54], [-4.06, 8.12, 9.69], [-4.06, 8.12, 12.48], [-6.09, 6.09, 12.48], [-6.07, 6.12, 15.44], [-4.03, 8.14, 15.34], [-4.03, 8.16, 18.23], [-6.15, 6.22, 18.3], [-8.12, 16.24, 6.96], [-10.15, 14.21, 6.57], [-10.15, 14.2, 9.54], [-8.12, 16.23, 9.69], [0.0, 0.0, 12.48], [-10.15, 14.21, 12.48], [-10.11, 14.25, 15.36], [-12.13, 12.22, 15.37], [-8.71, 16.15, 20.2], [-9.85, 14.41, 18.08], [-0.0, 4.06, 6.96], [2.03, 6.09, 6.57], [2.03, 6.08, 9.54], [-0.0, 4.06, 9.69], [0.0, 4.06, 12.48], [-2.03, 2.03, 12.48], [2.02, 6.07, 15.49], [-0.01, 4.04, 15.47], [-0.11, 3.94, 18.51], [1.93, 5.99, 18.43], [1.94, 5.96, 33.79], [-0.59, 6.49, 32.65], [-2.65, 4.43, 32.66], [-3.14, 6.98, 31.71], [0.41, 7.49, 30.31], [0.91, 4.95, 29.25], [-1.1, 2.94, 29.25], [-1.61, 5.47, 28.11], [1.94, 5.98, 26.89], [-0.64, 6.45, 25.76], [-2.68, 4.45, 25.74], [-3.17, 6.98, 24.64], [0.27, 7.39, 23.36], [0.82, 4.86, 22.25], [-1.27, 2.77, 22.45], [-1.68, 5.07, 21.07], [-1.11, 9.01, 33.79], [-3.63, 9.53, 32.65], [-5.69, 7.48, 32.66], [-6.19, 10.03, 31.71], [-2.63, 10.54, 30.31], [-2.13, 8.0, 29.25], [-4.15, 5.98, 29.25], [-4.66, 8.51, 28.11], [-1.1, 9.02, 26.89], [-3.59, 9.56, 25.61], [-5.68, 7.57, 25.7], [-6.11, 10.11, 24.62], [-2.53, 10.66, 23.29], [-2.15, 8.1, 22.23], [-4.06, 5.9, 22.19], [-4.56, 8.65, 21.1], [-4.15, 12.05, 33.79], [-6.68, 12.58, 32.65], [-8.74, 10.52, 32.66], [-9.23, 13.07, 31.71], [-5.68, 13.58, 30.31], [-5.18, 11.04, 29.25], [-7.19, 9.03, 29.25], [-7.7, 11.56, 28.11], [-4.15, 12.07, 26.89], [-6.65, 12.63, 25.61], [-8.64, 10.54, 25.7], [-9.23, 13.05, 24.64], [-5.56, 13.7, 23.28], [-5.01, 11.21, 22.05], [-7.11, 9.11, 22.09], [-7.57, 11.66, 21.1], [-7.2, 15.1, 33.79], [2.46, 3.44, 32.65], [0.4, 1.39, 32.66], [-0.1, 3.94, 31.71], [3.46, 4.45, 30.31], [-8.22, 14.09, 29.25], [-10.24, 12.07, 29.25], [1.43, 2.42, 28.11], [-7.19, 15.11, 26.89], [2.42, 3.4, 25.76], [0.41, 1.36, 25.74], [-0.13, 3.9, 24.74], [3.35, 4.31, 23.36], [-8.12, 14.07, 22.23], [-10.33, 12.17, 22.19], [1.02, 2.37, 21.07]], "largest_force_eV_per_A": 0.054}, "notes_on_the_results": {"warnings": ["The joined cell has rearranged, moving an atom of Y in YSe by 2.1 Å, and another search could end elsewhere.", "The crystals have begun to react or mix, and the values include that. These atoms have lost at least half of their shortest bonds to their own crystal, and are bonded to the other: 2 Y of YSe (from Se to Pd)."]}, "run_times": ["structure search with the learned potential PET-MAD and D3 (124 atoms): 183 s on 16 vCPUs (AMD EPYC).", "r²SCAN+rVV10 relaxation of a slab in our DFT code, 3 runs (60 to 124 atoms): 62 to 1,220 s each on 16 vCPUs (AMD EPYC).", "r²SCAN+rVV10 single point of a slab in our DFT code, 3 runs (60 to 124 atoms): 45 to 447 s each on 16 vCPUs (AMD EPYC, Intel Xeon)."]}